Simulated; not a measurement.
{"material": "amorphous SiO₂/largely crystalline HfO₂ with an oxide layer of 50% Gd and 50% Ho", "family": "dipole layers between amorphous silica and largely crystalline hafnia", "design": {"dopant": "Ho", "codopant": "Gd", "share": 50}, "added_cations_1e14_per_cm2": {"Gd": 3.63, "Ho": 3.63}, "method": "Learned potentials made this structure. NEP89 quenched the two films, and PET-MAD relaxed them, and then, with every mass set to 25 u, melted the middle of the stack at 5000 K, held it at 3200 K for 4.5 ps, cooled it to 1400 K in 9 ps and then to 100 K, and relaxed it. r²SCAN in VASP at 420 eV (PAW, Γ point, dipole correction) then relaxed it for up to 12 steps, towards 0.12 eV/Å. Atoms tagged 0 stayed where the potentials put them, and those tagged 2 moved as one body. A threshold shift is the vacuum step of a blank, which is the same stack with a layer of HfO₂, less this stack's. The learned potential is poor for open 4f shells, so it melted Y in place of Gd, and only the DFT relaxation tells the two apart. There Gd is trivalent, with its 4f electrons held in the core, so their levels are left out of the gap. The learned potential is poor for open 4f shells, so it melted Y in place of Ho, and only the DFT relaxation tells the two apart. There Ho is trivalent, with its 4f electrons held in the core, so their levels are left out of the gap. Our DFT code has no PAW file of Eu, Gd or Yb with 4f in the core, so VASP calculated these cells. The undoped ones are our DFT code's.", "check_against_measurements": "This method missed its check: for six elements, differences between mean shifts were 0.32 V off, where 0.25 was allowed and predicting no change gives 0.44. That supports a large change's direction, and not its size. The other quantities are unchecked. Measured with Gd alone, in other stacks: about −0.35 V from a cap of unknown dose, though +0.11 V without the gate's silicon overlayer (Caraveo-Frescas et al., Applied Physics Letters, 2012). No measured shift was compared for Ho.", "limits": "There is no silicon channel, gate metal or fixed charge, and the layer was put at the interface by hand. The potentials have no explicit long-range electrostatics. PET-MAD's energies favour large dipoles more than r²SCAN's do, so it probably exaggerates differences between layers. The slab's free faces can set its gap. The melt's height is fixed by an assumed volume for each oxide, which the added thickness mostly repeats.", "note": "This is one small glass. Its step scatters from glass to glass by 0.6 to 1.2 V, depending on the layer, so only the mean of many is a prediction. A state's shares are of its weight inside VASP's PAW spheres, and another division would give other shares.", "caution": "Some of these results are doubtful; see the notes after them.", "zero_of_the_shifts": "The blank only adds HfO₂ to HfO₂, which should shift nothing, yet its vacuum step lies 0.26 ± 0.05 V from that of the stack with no layer, for an unknown cause. So the zero of these shifts is unsure by about that much, and those from the blank were mostly more negative than the measured ones.", "threshold_shift_of_all_cells_V": {"mean": -0.358, "standard_error": 0.07, "cells": 127, "mean_from_the_stack_with_no_layer": -0.099}, "r2SCAN": {"vacuum_step_hafnia_less_silica_eV": -2.583, "slab_gap_eV": 3.738, "highest_filled_state_shares": {"O": 0.95, "Si": 0.01, "Hf": 0.0, "Gd": 0.0, "Ho": 0.04}, "lowest_empty_state_shares": {"O": 0.15, "Si": 0.0, "Hf": 0.85, "Gd": 0.0, "Ho": 0.0}, "threshold_shift_V": 1.161, "largest_force_left_eV_per_angstrom": 0.092, "dopants": {"Gd": {"effective_coordination_number": 5.24, "oxygen_bond_angstrom": 2.274, "share_of_its_oxygens_on_Si": 0.5, "share_of_its_oxygens_on_Hf": 0.61}, "Ho": {"effective_coordination_number": 5.46, "oxygen_bond_angstrom": 2.254, "share_of_its_oxygens_on_Si": 0.53, "share_of_its_oxygens_on_Hf": 0.53}}, "Si_O_Si_bridges": 40, "oxygens_on_one_Si": 16, "O_O_bonds": 0}, "structure_from_the_learned_potentials": {"cell_angstrom": [10.5, 10.5, 29.0], "elements": "O O Si O O O O O O Si Si O Si Si Si O O O Si O O O Si O O O Si Si O O Si O O O Si O Si O O Si O O O O O Si O Si O Si Si O O Si Si Si O O O O O Si O O O O Si Si O O O O Hf Hf O Hf O O Hf O Hf O O Hf Hf O Hf O Hf O O O O O O Hf O O O O O Hf O Hf O O Hf Hf O O Hf O O O O O O O O O Hf O O O O Hf O O Hf Hf Hf O O Hf O Hf Hf O O O O O Hf O Gd O O O Ho Ho O O O Ho O Ho O O O O Gd O Gd Gd", "tags": "10000100011111010100010000011110100100011101110110011100100100010010101011121212111122212122221111112211112121212221212212112212111122222222112211111111111111111111", "positions_angstrom": [[4.762, 4.274, 9.925], [2.27, 1.735, 8.284], [4.449, 5.534, 6.086], [8.019, 7.15, 5.094], [8.524, 3.012, 6.318], [1.315, 1.17, 13.421], [5.318, 6.712, 5.346], [0.569, 9.319, 8.534], [6.514, 10.289, 7.584], [2.754, 0.77, 9.508], [1.257, 6.123, 13.839], [5.798, 8.567, 9.592], [3.361, 3.481, 10.317], [6.407, 9.439, 13.566], [6.81, 8.898, 8.402], [9.854, 1.791, 15.708], [5.598, 1.404, 5.721], [8.328, 9.048, 9.022], [6.651, 0.181, 5.986], [6.735, 7.722, 7.292], [9.37, 0.597, 7.738], [3.711, 7.726, 14.273], [8.494, 4.187, 7.431], [1.124, 5.967, 8.209], [9.398, 8.479, 6.785], [2.342, 7.92, 7.063], [1.857, 1.486, 6.696], [1.268, 10.465, 12.236], [3.738, 1.867, 10.195], [8.573, 6.994, 15.877], [8.575, 5.399, 16.155], [7.057, 4.287, 8.131], [6.25, 6.581, 11.407], [2.818, 5.676, 5.992], [5.484, 4.293, 8.476], [3.137, 3.803, 11.854], [4.62, 2.615, 6.219], [8.17, 0.663, 5.549], [8.886, 5.684, 7.015], [5.733, 8.048, 11.122], [0.414, 4.901, 13.033], [6.57, 9.203, 11.978], [1.88, 10.378, 6.464], [8.991, 6.56, 12.515], [7.8, 9.96, 14.209], [0.501, 4.644, 9.107], [4.791, 5.529, 7.682], [5.078, 7.135, 14.928], [4.176, 8.142, 11.611], [1.972, 9.331, 7.698], [1.638, 6.504, 6.743], [10.356, 9.752, 12.246], [0.476, 7.24, 14.66], [9.664, 5.178, 11.928], [9.27, 1.555, 6.414], [6.573, 7.714, 5.672], [10.332, 5.28, 10.443], [0.367, 1.914, 6.137], [4.869, 4.063, 5.487], [2.375, 9.467, 12.884], [4.868, 2.918, 7.82], [9.285, 6.987, 6.132], [3.149, 9.836, 8.69], [8.475, 4.125, 12.054], [9.59, 3.572, 8.459], [6.321, 9.27, 5.199], [3.095, 8.045, 12.782], [9.541, 9.507, 8.041], [1.728, 0.444, 10.748], [3.066, 2.214, 5.899], [1.914, 3.906, 9.551], [0.346, 6.641, 5.741], [4.798, 1.762, 19.101], [8.317, 1.764, 19.696], [8.134, 9.483, 17.205], [3.18, 0.747, 22.369], [5.607, 7.759, 19.246], [8.43, 9.839, 21.89], [4.972, 4.946, 19.648], [6.679, 7.434, 23.903], [8.303, 0.502, 15.964], [6.612, 1.646, 15.865], [9.966, 0.729, 20.262], [4.64, 1.205, 15.46], [10.18, 5.995, 22.38], [3.176, 4.621, 23.854], [8.433, 3.33, 23.477], [6.752, 5.708, 20.27], [4.931, 8.582, 23.474], [8.876, 7.08, 18.559], [1.431, 7.111, 22.088], [4.929, 1.866, 22.083], [4.93, 7.113, 22.086], [3.178, 9.871, 23.837], [6.319, 7.841, 14.1], [4.723, 9.301, 19.885], [10.467, 5.828, 20.272], [4.655, 5.099, 17.714], [10.14, 9.762, 15.371], [1.47, 4.582, 18.284], [10.178, 7.433, 23.903], [3.18, 5.994, 22.38], [3.266, 0.624, 20.227], [1.282, 10.418, 19.525], [4.74, 10.324, 18.156], [1.232, 10.194, 17.492], [6.679, 5.997, 22.377], [1.103, 0.646, 15.486], [10.184, 2.18, 23.897], [5.23, 10.387, 14.048], [8.43, 8.585, 23.475], [6.234, 3.22, 19.198], [8.435, 4.589, 21.897], [1.434, 1.865, 22.078], [1.426, 9.836, 21.89], [7.566, 5.185, 17.511], [6.682, 9.877, 23.846], [2.892, 8.656, 19.428], [4.936, 9.838, 21.891], [10.185, 4.623, 23.854], [1.503, 7.019, 19.426], [3.18, 2.177, 23.903], [6.507, 0.75, 20.132], [8.688, 1.599, 17.815], [4.926, 4.587, 21.898], [4.93, 3.33, 23.478], [9.376, 3.508, 19.324], [6.681, 4.624, 23.848], [1.669, 3.673, 19.961], [8.584, 5.401, 19.496], [10.392, 2.901, 17.385], [3.11, 5.864, 20.235], [8.429, 7.114, 22.086], [10.182, 0.746, 22.37], [6.68, 2.183, 23.9], [1.43, 8.58, 23.475], [6.68, 0.748, 22.372], [3.183, 7.431, 23.906], [10.18, 9.875, 23.845], [8.432, 1.865, 22.084], [1.596, 2.56, 16.185], [3.614, 3.298, 19.821], [1.433, 3.329, 23.476], [1.43, 4.585, 21.895], [2.15, 3.268, 13.525], [4.403, 2.384, 17.246], [5.328, 5.552, 14.871], [9.943, 4.681, 16.611], [7.033, 5.414, 12.988], [3.216, 8.837, 17.063], [5.058, 7.768, 16.413], [4.019, 2.879, 14.717], [7.784, 4.549, 15.038], [9.437, 8.436, 13.602], [1.691, 7.237, 17.471], [10.168, 8.271, 17.093], [2.204, 5.17, 14.753], [0.342, 8.636, 19.426], [1.159, 2.042, 18.939], [2.033, 6.842, 12.582], [6.109, 3.887, 16.427], [3.031, 0.004, 15.651], [6.987, 7.704, 17.593], [2.898, 4.306, 16.617]]}, "structure_after_r2SCAN": {"cell_angstrom": [10.5, 10.5, 29.0], "elements": "O O Si O O O O O O Si Si O Si Si Si O O O Si O O O Si O O O Si Si O O Si O O O Si O Si O O Si O O O O O Si O Si O Si Si O O Si Si Si O O O O O Si O O O O Si Si O O O O Hf Hf O Hf O O Hf O Hf O O Hf Hf O Hf O Hf O O O O O O Hf O O O O O Hf O Hf O O Hf Hf O O Hf O O O O O O O O O Hf O O O O Hf O O Hf Hf Hf O O Hf O Hf Hf O O O O O Hf O Gd O O O Ho Ho O O O Ho O Ho O O O O Gd O Gd Gd", "tags": "10000100011111010100010000011110100100011101110110011100100100010010101011121212111122212122221111112211112121212221212212112212111122222222112211111111111111111111", "positions_angstrom": [[4.768, 4.26, 9.924], [2.27, 1.735, 8.284], [4.449, 5.534, 6.086], [8.019, 7.15, 5.094], [8.524, 3.012, 6.318], [1.288, 1.055, 13.384], [5.318, 6.712, 5.346], [0.569, 9.319, 8.534], [6.514, 10.289, 7.584], [2.743, 0.765, 9.503], [1.253, 6.052, 13.756], [5.763, 8.572, 9.55], [3.355, 3.478, 10.288], [6.406, 9.36, 13.54], [6.81, 8.898, 8.402], [9.865, 1.728, 15.626], [5.598, 1.404, 5.721], [8.327, 9.043, 9.026], [6.651, 0.181, 5.986], [6.735, 7.722, 7.292], [9.37, 0.597, 7.738], [3.702, 7.633, 14.117], [8.494, 4.187, 7.431], [1.124, 5.967, 8.209], [9.398, 8.479, 6.785], [2.342, 7.92, 7.063], [1.857, 1.486, 6.696], [1.232, 10.382, 12.173], [3.724, 1.855, 10.21], [8.656, 6.965, 15.791], [8.648, 5.363, 16.022], [7.057, 4.287, 8.131], [6.281, 6.564, 11.32], [2.818, 5.676, 5.992], [5.484, 4.293, 8.476], [3.12, 3.836, 11.818], [4.62, 2.615, 6.219], [8.17, 0.663, 5.549], [8.886, 5.684, 7.015], [5.695, 8.008, 11.051], [0.371, 4.83, 13.004], [6.474, 9.168, 11.948], [1.88, 10.378, 6.464], [8.966, 6.504, 12.489], [7.817, 9.877, 14.15], [0.504, 4.632, 9.081], [4.791, 5.529, 7.682], [5.037, 7.057, 14.82], [4.125, 8.014, 11.475], [1.972, 9.331, 7.698], [1.638, 6.504, 6.743], [10.328, 9.652, 12.204], [0.51, 7.194, 14.582], [9.648, 5.13, 11.881], [9.27, 1.555, 6.414], [6.573, 7.714, 5.672], [10.34, 5.263, 10.422], [0.367, 1.914, 6.137], [4.869, 4.063, 5.487], [2.369, 9.384, 12.76], [4.868, 2.918, 7.82], [9.285, 6.987, 6.132], [3.149, 9.836, 8.69], [8.44, 4.092, 11.965], [9.59, 3.572, 8.459], [6.321, 9.27, 5.199], [3.052, 7.947, 12.644], [9.541, 9.507, 8.041], [1.682, 0.444, 10.716], [3.066, 2.214, 5.899], [1.916, 3.89, 9.516], [0.346, 6.641, 5.741], [4.806, 1.787, 19.008], [8.325, 1.75, 19.576], [8.134, 9.434, 17.121], [3.206, 0.738, 22.231], [5.565, 7.771, 19.121], [8.456, 9.83, 21.752], [5.0, 4.945, 19.544], [6.705, 7.424, 23.765], [8.32, 0.442, 15.876], [6.632, 1.57, 15.808], [9.988, 0.736, 20.153], [4.646, 1.117, 15.463], [10.206, 5.985, 22.242], [3.202, 4.611, 23.716], [8.459, 3.321, 23.338], [6.783, 5.717, 20.133], [4.957, 8.572, 23.336], [8.898, 7.059, 18.472], [1.457, 7.102, 21.95], [4.955, 1.856, 21.945], [4.956, 7.104, 21.947], [3.204, 9.862, 23.699], [6.334, 7.756, 14.066], [4.78, 9.357, 19.741], [10.502, 5.808, 20.152], [4.751, 5.085, 17.628], [10.143, 9.701, 15.318], [1.447, 4.518, 18.157], [10.204, 7.424, 23.765], [3.206, 5.985, 22.242], [3.304, 0.636, 20.112], [1.301, 10.414, 19.419], [4.754, 10.345, 17.997], [1.226, 10.157, 17.416], [6.705, 5.988, 22.239], [1.1, 0.579, 15.421], [10.21, 2.171, 23.759], [5.238, 10.273, 14.102], [8.456, 8.575, 23.337], [6.266, 3.187, 19.153], [8.461, 4.58, 21.759], [1.46, 1.855, 21.94], [1.452, 9.827, 21.752], [7.661, 5.118, 17.398], [6.708, 9.867, 23.708], [2.916, 8.694, 19.337], [4.961, 9.828, 21.753], [10.211, 4.614, 23.716], [1.529, 7.059, 19.37], [3.206, 2.168, 23.765], [6.504, 0.704, 20.015], [8.718, 1.542, 17.722], [4.952, 4.578, 21.76], [4.955, 3.321, 23.34], [9.395, 3.475, 19.211], [6.706, 4.614, 23.71], [1.665, 3.661, 19.835], [8.616, 5.378, 19.376], [10.419, 2.853, 17.277], [3.14, 5.872, 20.117], [8.455, 7.104, 21.948], [10.208, 0.736, 22.232], [6.706, 2.174, 23.761], [1.456, 8.571, 23.337], [6.706, 0.738, 22.234], [3.208, 7.422, 23.768], [10.205, 9.865, 23.707], [8.457, 1.855, 21.946], [1.608, 2.481, 16.117], [3.617, 3.316, 19.691], [1.459, 3.32, 23.338], [1.456, 4.576, 21.757], [2.141, 3.168, 13.461], [4.415, 2.39, 17.173], [5.301, 5.472, 14.772], [9.998, 4.6, 16.446], [7.017, 5.37, 12.865], [3.215, 8.804, 17.001], [4.972, 7.689, 16.309], [4.042, 2.752, 14.644], [7.82, 4.565, 14.896], [9.441, 8.352, 13.567], [1.698, 7.232, 17.428], [10.172, 8.244, 17.034], [2.226, 5.114, 14.658], [0.351, 8.639, 19.361], [1.19, 2.012, 18.852], [1.98, 6.752, 12.462], [6.159, 3.838, 16.266], [3.016, -0.059, 15.597], [6.973, 7.636, 17.461], [2.942, 4.264, 16.535]]}, "notes_on_the_results": {"known_limit": "Where our DFT code holds a lanthanide's 4f shell in the core, it uses pslibrary's PAW files with an added f projector. That projector was set by agreement with VASP, so a repeat in VASP isn't wholly independent. "}, "run_times": ["melt and quench of 2 cells with the learned potential PET-MAD, 64 runs (164 atoms): 2,110 to 5,670 s each on 4 vCPUs (AMD EPYC, Intel Xeon).", "r²SCAN relaxation in VASP, 128 runs (164 atoms): 1,532 to 10,243 s each on 16 vCPUs (AMD EPYC, Intel Xeon).", "HSE06 single point in VASP, 4 runs (164 atoms): 1,679 to 2,540 s each on 16 vCPUs (AMD EPYC, Intel Xeon)."]}